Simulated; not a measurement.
{"formula": "CrRh4CuIn2", "space_group": "P4/mmm", "property": "altermagnetism and spin splitting", "method": {"name": "r²SCAN", "program": "dft", "known_error": "Its classing of a given order agreed with a second analysis for all 137 antiferromagnets in our tests, so it is as sure as the calculated order and structure."}, "notes": ["In the calculated order, spins are opposed in half of the Cr–Cr pairs at 4.36 Å and in all at 6.17 Å. The real crystal's pattern can be another.", "The remaining notes are on the crystal's structure and ground state.", "r²SCAN puts the magnetic metals Cr, Fe and Co too low in energy beside many of their compounds, so one that has been made can seem unstable, most of all where that element is among its competing phases.", "r²SCAN can give a metal moments that are too large, or that the real one lacks, and can choose the wrong order."], "structure": {"cell": {"a": 4.359, "c": 6.253}, "sites": [["Cr", "1a", 0, 0, 0], ["Rh", "4i", 0, 0.5, 0.2489], ["Cu", "1d", 0.5, 0.5, 0.5], ["In", "1b", 0, 0, 0.5], ["In", "1c", 0.5, 0.5, 0]], "relaxed_in": "r²SCAN", "starting_structure": "a calculated one from the Open Quantum Materials Database"}, "values": {"is_altermagnet": false, "largest_spin_moment_within_a_sphere_μB": 2.92}, "ground_state": {"method": "r²SCAN", "program": "dft", "energy_above_hull_meV_per_atom": 28, "magnetic_order": "antiferromagnetic"}, "notes_on_the_results": {"notes": ["It isn't an altermagnet, since a translation takes one spin's atoms to the other's, which makes the two spins' bands the same at every k-point. None of the orders that were searched is one."]}}